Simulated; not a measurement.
{"formula": "Zr2Cr4Si5", "space_group": "Ibam", "property": "relaxed structure and formation energy", "method": {"name": "r²SCAN", "program": "dft", "known_error": "On magnetic metals in our tests, it missed measured formation enthalpies by 0.08 eV per atom and volumes by 2% on average. Its competing phases and elements may have used one too. Put on one zero, their energies agreed within 0.13 meV per atom in nine of ten, but about one magnetic run in fifty ended in another state."}, "notes": ["A learned potential took the relaxation's first steps, and DFT finished it. No distortion of lower symmetry was looked for, except any that an order of spins or orbitals brings, so the crystal may be unstable against one.", "The hull is built from a list of measured and predicted phases of these elements, in the same method. Most of those were relaxed by a learned potential and then loosely by DFT, which in a few left the potential's cell as it was.", "In our tests the cohesive energies of 22 transition metals missed by 0.4 eV per atom on average, and a compound carries its elements' errors in proportion.", "The states at the Fermi level are averaged over about 0.1 eV.", "A label such as Cr1 counts that element's sites, in the structure's order.", "The formation energy is relative to ω-Zr (lower in r²SCAN than its usual form), antiferromagnetic bcc Cr and diamond Si.", "Our list of phases has no other structure of this formula, so none was compared.", "r²SCAN puts the magnetic metals Cr, Fe and Co too low in energy beside many of their compounds, so one that has been made can seem unstable, most of all where that element is among its competing phases. In our tests, the formation energies of CoSb, Co₂P, Zr₂Co, HfCo₂, FeGe, FeSi and Cr₃Si lay about 0.1 to 0.2 eV per atom above measured ones, but those of Pt's alloys with Cr or Fe (CrPt₃, FePt, FePt₃ and Fe₃Pt) lay about as far below.", "r²SCAN can give a metal moments that are too large, or that the real one lacks, and can choose the wrong order."], "caution": "Some of these results are doubtful; see the notes after them.", "values": {"formation_energy_eV_per_atom": -0.482, "energy_above_hull_meV_per_atom": 18, "cohesive_energy_eV_per_atom": 4.91, "band_gap_eV": 0.0, "states_at_fermi_level_per_eV_per_atom": 0.47, "unenhanced_sommerfeld_coefficient_mJ_per_K2_per_mol_of_atoms": 1.11, "density_g_per_cm3": 5.7, "volume_Å3_per_atom": 14.06, "magnetic_order": "antiferromagnetic", "kind_of_order_is_decided_in_this_method": true, "net_moment_μB_per_formula_unit": 0.0, "dimensions_of_bonding": 3, "is_polar": false, "nearest_neighbours_Å": {"Si–Si": 2.34, "Cr–Si": 2.4, "Zr–Si": 2.65}, "neighbours": {"Zr": "7 Si at 2.65 to 2.81 Å, 7 Cr at 2.99 to 3.25 Å and 2 Zr at 3.12 Å", "Cr1": "6 Si (2 at 2.47, 2 at 2.56 and 2 at 2.60 Å), 4 Cr (2 at 2.49 and 2 at 3.08 Å) and 4 Zr (2 at 3.14 and 2 at 3.25 Å)", "Cr2": "7 Si at 2.40 to 2.82 Å, 3 Zr (2 at 2.99 and 1 at 3.17 Å) and 4 Cr (2 at 3.08 and 2 at 3.18 Å)", "Si1": "2 Si at 2.49 Å, 4 Cr at 2.52 Å and 4 Zr at 2.77 Å", "Si2": "3 Si (1 at 2.34 and 2 at 2.74 Å), 6 Cr (4 at 2.40 to 2.47 and 2 at 2.82 Å) and 1 Zr at 2.65 Å", "Si3": "5 Cr (1 at 2.47, 2 at 2.56 and 2 at 2.60 Å), 4 Zr (1 at 2.71, 1 at 2.77 and 2 at 2.81 Å) and 2 Si at 2.86 Å"}, "lowest_mixture_of_other_formulas": [{"formula": "Cr5Si3", "space_group": "P6_3/mcm", "share_of_atoms": 0.519, "formation_energy_eV_per_atom": -0.216, "structure_is_by_analogy": true}, {"formula": "ZrSi", "space_group": "Cmcm", "share_of_atoms": 0.364, "formation_energy_eV_per_atom": -0.98, "structure_is_from": "the Materials Project"}, {"formula": "CrSi2", "space_group": "I4/mmm", "share_of_atoms": 0.117, "formation_energy_eV_per_atom": -0.267, "structure_is_from": "the Materials Project"}], "energy_above_that_mixture_meV_per_atom": 18}, "measured": ["Measured at an unlisted temperature: a = 7.635 Å, b = 16.125 Å and c = 5.001 Å (Crerar and Mar, Journal of Solid State Chemistry 177, 2523, 2004; COD 1532625). The relaxed volume is 0.5% larger. In the measured cell, the relaxed fractional coordinates put every atom within 0.02 Å of its measured place.", "Measured: volume 13.99 Å³/atom (diffraction)."], "structure": {"cell": {"a": 7.671, "b": 16.182, "c": 4.983}, "sites": [["Zr", "8j", 0.1226, 0.1416, 0], ["Cr", "8g", 0, 0.3098, 0.25], ["Cr", "8j", 0.2456, 0.4391, 0], ["Si", "4a", 0, 0, 0.25], ["Si", "8j", 0.0744, 0.5633, 0], ["Si", "8j", 0.2062, 0.7882, 0]], "relaxed_in": "r²SCAN", "before_relaxation": {"source": "a measured one from the Crystallography Open Database", "space_group": "Ibam", "cell": {"a": 7.635, "b": 16.125, "c": 5.001}, "sites": [["Zr", "8j", 0.1213, 0.1414, 0], ["Cr", "8g", 0, 0.3089, 0.25], ["Cr", "8j", 0.2471, 0.4388, 0], ["Si", "4a", 0, 0, 0.25], ["Si", "8j", 0.0736, 0.5641, 0], ["Si", "8j", 0.207, 0.7888, 0]]}}, "notes_on_the_results": {"notes": ["The Cr₅Si₃ in the mixture lies 29 meV per atom below a measured form, which is in space group I4/mcm (COD 1527284).", "The CrSi₂ in the mixture lies 21 meV per atom below a measured form, which is in space group P6_422 (COD 1532201).", "The relaxed crystal is itself among the listed phases, one from the Materials Project, and the Materials Project or the COD lists a sample in its space group.", "In its magnetic order, a distortion shifts atoms by up to 0.03 Å, which is averaged out in the structure that is given."]}, "run_times": {"relaxation_and_ground_state": ["r²SCAN single point, 2 runs (22 atoms, spin-polarised): 21 s (36 k-points) and 28 s (45 k-points) on 4 vCPUs (AMD EPYC).", "r²SCAN single point, 28 runs: from 7 s (22 atoms, 160 k-points, light settings) to 2.0 min (22 atoms, 320 k-points, spin-polarised) on 16 vCPUs, summing to 20 min.", "r²SCAN relaxation, 11 runs: from 15 s (22 atoms, 135 k-points, 7 steps) to 2.6 min (22 atoms, 135 k-points, spin-polarised, 12 steps) on 16 vCPUs, summing to 16 min.", "r²SCAN single point, 30 runs (spin-polarised, light settings): from 50 s to 14 min (both of those: 22 atoms, 160 k-points) on 16 vCPUs, summing to 3.0 h.", "r²SCAN relaxation (22 atoms, 135 k-points, spin-polarised, 9 steps): 8.0 min on 16 vCPUs (AMD EPYC).", "r²SCAN single point with band energies (22 atoms, 320 k-points, bands at 210 k-points, spin-polarised): 2.4 min on 16 vCPUs (AMD EPYC).", "Together these used 60 vCPU-hours."]}}